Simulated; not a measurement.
{"formula": "K2Ca3Cl8", "space_group": "C2/m", "property": "band gap", "method": {"name": "HSE06, without phonons or spin–orbit coupling, but for the values that name the coupling", "program": "dft"}, "notes": ["Coordinates of k are in the reciprocal axes of the conventional cell."], "values": {"band_gap_eV": 6.84, "gap_type": "indirect", "valence_top_at": "zone-boundary point k = (0.5, 0.5, −0.5)", "conduction_bottom_at": "Γ", "least_direct_gap_eV": 6.97, "least_direct_gap_at": "Γ", "band_gap_with_spin_orbit_eV": 6.84}, "structure": {"cell": {"a": 14.917, "b": 8.176, "c": 6.962, "beta": 109.35}, "sites": [["K", "4i", 0.2697, 0, 0.8393], ["Ca", "2a", 0, 0, 0], ["Ca", "4h", 0, 0.2599, 0.5], ["Cl", "4i", 0.1029, 0, 0.4098], ["Cl", "4i", 0.3863, 0, 0.5493], ["Cl", "8j", 0.1084, 0.2273, 0.898]], "relaxed_in": "r²SCAN+rVV10", "starting_structure": "a calculated one from the Open Quantum Materials Database"}, "ground_state": {"method": "r²SCAN+rVV10", "program": "dft", "energy_above_hull_meV_per_atom": 31, "band_gap_eV": 6.04, "magnetic_order": "none"}, "notes_on_the_results": {"notes": ["Spin–orbit coupling doesn't change the gap in r²SCAN on this structure, and so is taken not to change HSE06's."], "on_the_method": {"known_error": "In our tests on 19 halides to which it gave over 6 eV, HSE06 was 2 eV narrower than the measured gap on average."}}, "run_times": {"this_property": ["HSE06 single point with band energies (13 atoms, 16 k-points, bands at 4 k-points): 14 s on 16 vCPUs (AMD EPYC).", "r²SCAN single point (13 atoms, 30 k-points): 10 s on 4 vCPUs (Intel Xeon).", "r²SCAN single point (13 atoms, 120 k-points): 7 s on 16 vCPUs (AMD EPYC).", "r²SCAN single point with band energies (13 atoms, 30 k-points, bands at 77 k-points): 9 s on 16 vCPUs (AMD EPYC).", "r²SCAN single point with band energies (13 atoms, 30 k-points, bands at 27 k-points): 24 s on 4 vCPUs (Intel Xeon).", "r²SCAN+SOC single point with band energies (13 atoms, 30 k-points, with a search for the band edges over many further k-points): 14 s on 16 vCPUs (AMD EPYC).", "Together these used 14 vCPU-minutes.", "Of these, the runs added for a study of the band edges with spin–orbit coupling (methods run: r²SCAN, r²SCAN+SOC) used 10 vCPU-minutes.", "A calculation may also rest on runs that weren't added for it."]}}